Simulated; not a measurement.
{"material": "amorphous Si₄₆C₂₅N₁₉H₁₀ at 2.580 g/cm³", "nominal_atomic_percent": {"C": 25.0, "H": 10.0, "N": 19.0, "Si": 46.0}, "how_its_cells_were_made": "Learned potentials (NEPs) cooled 6 melts of about 110 atoms (starting temperature 3700 to 4000 K) at 8.2 to 140 K/ps, at the stated density. Of several coolings of each, the amorphous one of lowest energy was annealed by the learned potential PET-MAD. The amorphous ones were 6 from the NEP fitted to PBEsol. VASP, in r²SCAN+rVV10 without spin, then relaxed each glass's atoms at 0 K. Springs hindered gas molecules from forming while it was hot. The density is an input. So fast a quench leaves far more dangling bonds than a real film has, and the composition may really crystallise or unmix.", "cell": "Number 5 of 6. One cell's values scatter about the glass's.", "atoms_in_the_cell": {"C": 28, "H": 11, "N": 21, "Si": 51}, "structure": {"method": "A learned potential's quench, last relaxed in r²SCAN+rVV10 by our DFT code.", "cubic_cell_side_angstrom": 11.01, "positions_angstrom": {"C": [[0.01, 6.55, 0.57], [0.55, 2.34, 6.78], [7.77, 10.58, 6.54], [0.72, 7.89, 6.38], [8.19, 6.55, 10.23], [1.09, 9.99, 2.08], [5.65, 8.01, 5.95], [1.85, 10.59, 7.68], [4.38, 3.56, 10.86], [3.44, 2.79, 5.41], [6.21, 6.23, 3.45], [0.39, 7.53, 3.6], [1.78, 3.52, 0.99], [0.44, 2.0, 3.59], [9.15, 4.1, 8.02], [8.64, 8.01, 4.61], [9.03, 5.71, 2.5], [10.33, 0.43, 10.9], [10.55, 10.46, 5.13], [1.89, 0.85, 10.24], [3.7, 8.3, 3.25], [5.28, 7.25, 0.62], [6.62, 2.5, 6.67], [9.07, 2.17, 4.86], [5.07, 10.99, 4.77], [9.26, 8.7, 1.47], [9.56, 3.78, 0.08], [10.75, 4.88, 5.24]], "H": [[9.56, 6.54, 6.92], [4.28, 0.07, 9.01], [5.9, 0.62, 2.19], [6.45, 1.63, 0.17], [4.9, 4.38, 8.2], [3.78, 10.31, 1.28], [2.19, 6.36, 2.2], [0.67, 4.9, 2.74], [3.1, 5.76, 0.99], [5.25, 0.32, 7.48], [5.5, 9.34, 8.32]], "N": [[7.07, 3.7, 9.68], [10.33, 10.85, 8.02], [4.14, 4.37, 2.84], [7.93, 5.05, 5.36], [7.94, 10.69, 3.71], [4.78, 5.01, 5.66], [2.4, 5.84, 4.66], [0.13, 9.1, 9.98], [8.46, 9.55, 9.54], [2.5, 8.14, 0.34], [7.64, 7.82, 7.56], [2.95, 2.41, 8.44], [3.41, 5.95, 9.61], [6.43, 9.03, 2.75], [2.17, 10.91, 4.85], [2.0, 4.87, 7.19], [8.31, 1.4, 9.0], [6.21, 3.24, 4.19], [1.11, 6.96, 9.0], [6.87, 3.91, 1.52], [1.03, 4.14, 9.55]], "Si": [[5.91, 4.39, 2.91], [1.24, 5.86, 5.95], [10.79, 3.12, 8.42], [9.21, 6.84, 0.9], [11.0, 7.96, 8.17], [6.24, 6.67, 10.2], [3.5, 4.53, 4.51], [0.37, 0.38, 6.76], [0.53, 10.76, 9.33], [8.61, 10.84, 8.29], [4.85, 4.9, 9.58], [2.31, 3.07, 6.96], [1.95, 5.5, 8.79], [2.84, 9.27, 1.75], [10.81, 2.92, 5.13], [5.24, 3.32, 5.71], [2.95, 0.65, 8.73], [10.69, 5.71, 3.47], [9.55, 2.03, 2.93], [5.41, 7.67, 2.39], [8.15, 9.09, 3.04], [7.51, 8.68, 6.05], [8.53, 4.71, 9.76], [2.43, 2.74, 10.18], [5.92, 7.95, 7.96], [4.33, 9.13, 5.01], [9.68, 1.95, 10.12], [9.57, 9.78, 10.88], [7.63, 3.23, 5.18], [8.7, 7.91, 8.9], [6.19, 3.09, 0.1], [3.43, 4.27, 1.26], [3.41, 1.09, 4.39], [2.26, 7.08, 3.47], [2.27, 9.56, 6.19], [7.63, 2.81, 8.26], [9.32, 5.16, 6.46], [8.68, 3.94, 1.79], [0.02, 8.4, 2.04], [0.99, 7.7, 10.57], [0.96, 0.46, 0.83], [8.84, 0.28, 5.07], [0.75, 0.07, 3.84], [10.54, 8.47, 5.02], [6.15, 0.57, 6.35], [6.24, 10.71, 3.3], [0.34, 4.55, 0.23], [1.72, 2.11, 2.28], [5.7, 6.33, 5.2], [8.02, 6.26, 3.96], [3.66, 6.94, 0.01]]}}, "density": {"method": "It's an input.", "g_per_cm3": 2.58}, "pressure": {"method": "The static pressure at that density, in r²SCAN+rVV10 by our DFT code.", "known_error": "It was within 1.5 GPa of VASP's in 19 films. It depends on the quench, and isn't a prediction of a deposited film's stress.", "gpa": -8.3}, "thermal_conductivity": {"method": "Calculated by the harmonic theory of Allen and Feldman, in r²SCAN+rVV10 without spin, by our plane-wave PAW DFT code. That relaxed the cell's atoms again at its volume, to 0.003 eV/Å, and found its force constants by perturbation theory, at 500 eV and the k-point (¼, ¼, ¼). They were interpolated to 4×4×4 wavevectors, with the long-ranged forces of the Born charges. A mode's diffusivity sums its couplings to the others by the heat flux, and we gave that sum's delta function a Gaussian's standard deviation of 1.6 meV, which is four spacings of the lower half of the modes. The modes have Bose–Einstein statistics, and the structure is frozen at every temperature. Anharmonicity, the long free paths of sound waves, any electrons' heat and a film's interfaces are left out.", "known_error": "It failed its check, and can read far too low. For 17 films of silicon nitride, silicon and carbon at room temperature, it gave a median 0.7 of the measured value, and 0.4 to 1.0 for eight in ten. It told them apart no better than one constant does. Hydrogenated silicon came out at a third of the measured value, and a bulk diamond-like carbon at under a tenth. Three carbon films read 0.8 to 1.5 at room temperature, and 0.4 to 0.9 at 100 K.", "cautions": ["Some of these results are doubtful; see the notes after them."], "at_300_k_w_per_m_k": 1.05, "along_x_y_and_z_at_300_k_w_per_m_k": [1.05, 0.973, 1.14], "by_temperature_w_per_m_k": {"100 K": 0.417, "150 K": 0.657, "200 K": 0.833, "250 K": 0.96, "300 K": 1.05, "400 K": 1.17, "500 K": 1.24, "600 K": 1.28}, "notes_on_the_results": {"cautions": ["In this cell, halving or doubling the Gaussian changes the value at 100 K by 16%."]}}, "dielectric_response": {"method": "Perturbation theory in r²SCAN+rVV10 by our DFT code, on a shifted 2×2×2 mesh, with the ions' part from the harmonic modes at Γ. One soft mode can dominate that part in a cell.", "known_error": "These weren't checked against measurements, and defect levels in a quenched cell's gap can inflate them. In 16 cells the electronic constant was a median 7% above that of a method in VASP, and the static one 11%.", "electronic_dielectric_constant": 6.55, "static_dielectric_constant": 12.2, "mean_born_charges_e": {"C": -2.55, "H": -0.55, "N": -2.84, "Si": 2.69}}, "run_times": ["r²SCAN+rVV10 relaxation, perturbation theory with a field and Allen–Feldman sums in our DFT code (111 atoms): 717 s on 16 vCPUs (AMD EPYC)."]}